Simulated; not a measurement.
{"formula": "GaNb2F11", "space_group": "Ibam", "property": "effective masses", "method": {"name": "r²SCAN without spin–orbit coupling or phonons, as the bare bands' conductivity masses, averaged over each edge's carriers at 300 K", "program": "The DFT code and BoltzTraP2 26.3.1"}, "notes": ["A carrier's mass is the harmonic mean over directions.", "The distance to the next band is the least at one k-point, among the states within 0.1 eV of the edge.", "Coordinates of k are in the reciprocal axes of the conventional cell.", "The remaining notes are on the crystal's structure and ground state.", "The gap of a halide in r²SCAN is typically 25 to 35% too narrow, by our tests."], "caution": "Some of these results are doubtful; see the notes after them.", "values": {"electron_mass_mₑ": 4.0, "electron_masses_by_direction_mₑ": {"along a": 2.4, "along b": 3.2, "along c": 41}, "electron_density_of_states_mass_mₑ": 5.3, "effective_density_of_conduction_states_at_300_K_per_cm3": 3e+20, "conduction_bottom_at": "Γ", "distance_to_the_next_conduction_band_eV": 0.0, "hole_mass_mₑ": 2.9, "hole_masses_by_direction_mₑ": {"along c": 1.6, "along b": 4.3, "along a": 7.0}, "hole_density_of_states_mass_mₑ": 3.2, "effective_density_of_valence_states_at_300_K_per_cm3": 1.4e+20, "valence_top_at": "zone-boundary point k = (0, 0, 1)", "distance_to_the_next_valence_band_eV": 0.03}, "structure": {"cell": {"a": 7.945, "b": 10.219, "c": 11.53}, "sites": [["Ga", "4a", 0, 0, 0.25], ["Nb", "8j", 0.1113, 0.3154, 0], ["F", "4d", 0.5, 0, 0], ["F", "8j", 0.1316, 0.7095, 0], ["F", "16k", 0.1008, 0.1823, 0.1142], ["F", "16k", 0.2358, 0.402, 0.1158]], "relaxed_in": "r²SCAN", "starting_structure": "a calculated one from the Alexandria database"}, "ground_state": {"method": "r²SCAN", "program": "dft", "energy_above_hull_meV_per_atom": 69, "magnetic_order": "none"}, "notes_on_the_results": {"on_the_method": {"known_error": "We have no test on bands as narrow as its electrons', whose masses depend strongly on the functional, and whose real carriers often hop as small polarons, while in our tests the holes' masses of nine semiconductors were 13% off HSE06's."}}, "run_times": {"this_property": ["r²SCAN single point with band energies, 5 runs (28 atoms, 3×3×3 k-mesh): from 11 s (bands at 30 k-points) to 40 s (bands at 320 k-points) on 16 vCPUs (AMD EPYC), summing to 2.4 min.", "BoltzTraP2, band interpolation and Boltzmann transport (28 atoms, 10 bands, 294 irreducible k-points): 9 s on 4 vCPUs (AMD EPYC).", "Together these used 38 vCPU-minutes."]}}